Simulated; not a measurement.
{"material": "A free film of polar orthorhombic (Pca2₁) ZrO2 with (010) faces, 6 layers of cations thick, at its crystal's own lattice, with 1 × (NH3 taken up) on each face of the cell", "series": ["A free film of polar orthorhombic (Pca2₁) ZrO2 with (010) faces, 6 layers of cations thick, at its crystal's own lattice, with both faces ended alike. What changes is the ending.", "A free film of a compound in the phase polar orthorhombic (Pca2₁) with (010) faces, 6 layers of cations thick, at its crystal's own lattice, with 1 × (NH3 taken up) on each face of the cell. What changes is the compound.", "A free film of ZrO2 with faces that come from the fluorite cube's {100}, 6 layers of cations thick, at its crystal's own lattice, with 1 × (NH3 taken up) on each face of the cell. What changes is the phase and its face.", "A free film of polar orthorhombic (Pca2₁) ZrO2 with (010) faces, 6 layers of cations thick, at its crystal's own lattice, with n × (NH3 taken up) on each face of the cell. What changes is the number n."], "method": "Plane-wave PAW DFT in VASP 6.6.1, with static nuclei and a 600 eV cutoff, on a neutral periodic film of Zr12O24H6N2 with 14 Å of vacuum and a dipole correction. It was cut from the crystal's r²SCAN+rVV10 structure (indexed on a cell of 5.273, 5.062 and 5.085 Å at 90.0°, 90.0° and 90.0°), with a face of 5.085 × 5.273 Å at 90.0°. Energies are on a 2×2 k-mesh that is shifted off Γ. Levels are on a 2×2 one with Γ, which can miss a band's edge, and so are HSE06's energies, as differences from r²SCAN+rVV10's. One-shot HSE06 is HSE06's energy and levels on r²SCAN+rVV10's orbitals, without self-consistency. There is no vibrational energy, substrate or electrode. The learned potential PET-MAD, with an electrostatic term of ours, relaxed 483 arrangements of a face on 1 cut of the crystal, with the inside held, and then 37 whole films. It also relaxed 4 starts made from the forms that like films take at another thickness or strain, in a smaller cell or in a like compound. With steps from PET-MAD, r²SCAN+rVV10 relaxed 3 structures, and this is the lowest that keeps the phase. The others ended +0.12 and +0.25 eV from it. No larger cell was searched, and no other phase unless this film or a like one fell into it. Every atom was free, with no symmetry. The other functionals' values are single points on that structure and on its crystal's. By our own marks, a film keeps its phase if at most a twentieth of its middle layers' bonds break, as few are new, and as vectors they lie within 0.35 Å of the crystal's on average. A bond that moves by over 1.2 Å counts as broken.", "known_errors": ["r²SCAN+rVV10's adsorption energies of water, with no vibrations, against 10 heats measured on oxides' powders: 39% off on average (our mark is 25%), and 10 are too large in size; the changes between them are 59% off (mark 50%), and 26 of 33 go the right way. This missed our marks.", "r²SCAN+rVV10's adsorption energies of water and ammonia, with no vibrations, against 6 from thermal desorption off single faces of TiO2 and MgO: 24% off on average (our mark is 25%), and 5 are too large in size; the changes between them are 40% off (mark 50%), and 6 of 6 go the right way. This met our marks.", "r²SCAN+rVV10's surface energies with water, against 7 measured on powders: 62% off on average (our mark is 25%), and 0 are too large in size; the changes between them are 92% off (mark 50%), and 13 of 17 go the right way. This missed our marks.", "The crystals' ionisation energies in HSE06, one-shot or self-consistent, against 9 from photoemission on oxides and GaN: 7% off on average (our mark is 10%), and 3 are too large in size; the changes between them are 71% off (mark 50%), and 24 of 27 go the right way. This missed our marks.", "A search with twice the effort, from another seed, found a lower form, by over 0.02 J/m², in 3 of 34 films with an ending or moved ions that keep their phase. The largest gain was 0.09 J/m², or 8% of their mean surface energy.", "The records give the forms so found, but a film with no such start may have missed as much.", "With hydrogen on the faces, the levels depend on which of several nearly tied arrangements is lowest. In 33 of our first 94 watered films with several forms, those within 0.1 eV of each other differed by over 0.5 eV in the vacuum's step, and by up to 1.9 eV, or 30% of an ionisation energy.", "In PBEsol, Quantum ESPRESSO's energies for each area differ from VASP's by 1.1% on average, in 82 of our bare films.", "On average over the 319 of our bare ZrO2 films that had both, one-shot HSE06 differs from self-consistent HSE06 by 0.2% in the energy for each area, +0.05 eV (+0.6%) in the ionisation energy and +0.12 eV (+2.4%) in the gap."], "doubts": ["Some of these results are doubtful; see the notes after them."], "thickness_at_the_crystal's_density_nm": 1.52, "r²SCAN+rVV10_phase": "Of the 40 bonds that its middle has as cut, it has broken 0, and it has made 0 new. As vectors they lie 0.06 Å from the crystal's. The coordination there is 6.8. So it keeps its phase.", "energies": {"about": "The film's energy over that of its crystal and the gases, for the area of its two faces, so it's their mean. The cell takes up 2 NH3, as free molecules at 0 K.", "surface_energy_J_per_m2": {"r²SCAN+rVV10": 1.143, "r²SCAN": 1.013, "PBEsol": 0.859, "LDA": 0.862, "one-shot HSE06": 0.981, "HSE06": 0.977, "spread_as_percent_of_the_main_value": 25}, "the_compound's_usual_phase": "monoclinic (P2₁/c)", "the_film's_energy_over_that_phase's_crystal_and_the_gases_meV_per_cation": {"r²SCAN+rVV10": 353.6, "r²SCAN": 332.5, "PBEsol": 292.0, "LDA": 280.6, "one-shot HSE06": 336.1, "HSE06": 335.0}, "its_own_crystal's_part_of_that_meV_per_cation": {"r²SCAN+rVV10": 34.8, "r²SCAN": 50.0, "PBEsol": 52.3, "LDA": 40.1, "one-shot HSE06": 62.4, "HSE06": 62.7}, "coverage": "3.73 × (NH3 taken up) per nm²", "energy_of_the_change_from_the_bare_film_eV": {"for": "each (NH3 taken up)", "r²SCAN+rVV10": -1.59, "r²SCAN": -1.421, "PBEsol": -1.422, "LDA": -1.786, "one-shot HSE06": -1.283, "HSE06": -1.287, "methods_agree_on_the_sign": "yes"}}, "r²SCAN+rVV10_stress": {"about": "The film's stress beyond its crystal's, as the mean of its two faces. It's positive where a face would shrink, and x is along the cell's first axis.", "surface_stress_N_per_m": {"xx": -2.02, "yy": 0.79, "xy": -0.49}}, "r²SCAN+rVV10_polarisation": {"cations'_mean_shift_against_the_anions_along_x_y_and_the_normal_A": {"in_the_crystal": [-0.289, 0.0, 0.0], "in_the_film's_middle": [-0.305, -0.003, 0.0]}, "about_that_shift": "The film's is the crystal's, plus the mean change in each middle cation's offset from the centre of the 8 anions that are its nearest in the unstrained crystal.", "that_shift_in_the_middle_along_the_crystal's_as_percent_of_it": 105}, "levels_eV": {"the_top's_vacuum_over_the_bottom's": {"r²SCAN+rVV10": 0.0, "r²SCAN": 0.0, "PBEsol": 0.0, "LDA": 0.0, "HSE06": 0.0}, "about_the_edges": "Against the vacuum beside each face. The film's own edges are its last filled and first empty levels, wherever in the film they lie. The crystal's edges are those of the bulk, placed by the mean potential at the middle layers' cations, so they leave out surface states and confinement.", "the_film's_own_edges": {"r²SCAN+rVV10": {"top": {"ionisation_energy": 5.5, "electron_affinity": 1.26}, "bottom": {"ionisation_energy": 5.49, "electron_affinity": 1.26}, "gap": 4.24}, "one-shot HSE06": {"top": {"ionisation_energy": 6.24, "electron_affinity": 0.8}, "bottom": {"ionisation_energy": 6.24, "electron_affinity": 0.8}, "gap": 5.44}, "HSE06": {"top": {"ionisation_energy": 6.19, "electron_affinity": 0.85}, "bottom": {"ionisation_energy": 6.19, "electron_affinity": 0.85}, "gap": 5.34}}, "the_crystal's_edges": {"r²SCAN+rVV10": {"top": {"ionisation_energy": 5.67, "electron_affinity": 1.29}, "bottom": {"ionisation_energy": 5.66, "electron_affinity": 1.28}, "gap": 4.38}, "one-shot HSE06": {"top": {"ionisation_energy": 6.42, "electron_affinity": 0.8}, "bottom": {"ionisation_energy": 6.41, "electron_affinity": 0.8}, "gap": 5.61}, "HSE06": {"top": {"ionisation_energy": 6.39, "electron_affinity": 0.88}, "bottom": {"ionisation_energy": 6.38, "electron_affinity": 0.87}, "gap": 5.51}}, "change_in_the_crystal's_ionisation_energy_from_the_bare_film_as_the_faces'_mean": {"r²SCAN+rVV10": -1.98, "one-shot HSE06": -1.99, "HSE06": -2.03, "methods_agree_on_the_sign": "yes"}}, "r²SCAN+rVV10_structure": {"about": "Coordinations are Hoppe's effective ones, with their weighted bond lengths. An anion's charge is Bader's, with its hydrogens'. A face's anions are those down to 1.2 Å under its outer layer of cations.", "space_group_within_0.05_A": "P1", "its_cut_leaves_two_like_faces": true, "the_crystal": {"coordination": 6.8, "bond_A": 2.148, "bader_charge_e": 2.68, "anions": ["4 O on 3 cations at 2.12 Å, -1.33 e", "4 O on 4 cations at 2.19 Å, -1.35 e"]}, "layers_of_cations_from_the_top": {"coordination": [6.0, 6.8, 6.8, 6.8, 6.8, 6.0], "bond_A": [2.122, 2.147, 2.153, 2.153, 2.146, 2.121], "bader_charge_e": [2.6, 2.67, 2.68, 2.68, 2.67, 2.6]}, "spacings_between_them_A": [2.285, 2.712, 2.339, 2.712, 2.284], "their_changes_from_the_crystal's_percent": [-3.1, 0.3, -0.8, 0.3, -3.2], "each_face's_anions_and_any_foreign_ones_inside": {"top": ["1 NH3 on 1 cation at 2.35 Å, +0.06 e", "2 O on 2 cations at 2.01 Å, -1.27 e", "2 O on 4 cations at 2.23 Å, -1.37 e"], "bottom": ["1 NH3 on 1 cation at 2.35 Å, +0.06 e", "2 O on 2 cations at 2.01 Å, -1.27 e", "2 O on 4 cations at 2.23 Å, -1.37 e"]}, "cell_A": [[5.085, 0.0, 0.0], [0.0, 5.273, 0.0], [0.0, 0.0, 32.0]], "fractional_positions": {"H": "0.7505 0.0889 0.7810; 0.0424 0.0810 0.7591; 0.8541 0.3433 0.7536; 0.8511 0.8452 0.2464; 0.0385 0.5828 0.2403; 0.7450 0.5918 0.2190", "N": "0.8549 0.1482 0.7559; 0.8514 0.6500 0.2440", "O": "0.3821 0.8359 0.7249; 0.8864 0.6421 0.7236; 0.4718 0.2711 0.6671; 0.9711 0.2325 0.6653; 0.9768 0.7580 0.6482; 0.4772 0.7511 0.6476; 0.0999 0.3785 0.5912; 0.5974 0.1336 0.5910; 0.1038 0.8792 0.5664; 0.6054 0.6305 0.5664; 0.9813 0.2417 0.5066; 0.4811 0.2680 0.5066; 0.4811 0.7681 0.4933; 0.9814 0.7417 0.4932; 0.6054 0.1305 0.4335; 0.1038 0.3794 0.4334; 0.5975 0.6337 0.4089; 0.0999 0.8787 0.4086; 0.4770 0.2513 0.3523; 0.9766 0.2583 0.3517; 0.9710 0.7328 0.3345; 0.4716 0.7713 0.3327; 0.8863 0.1427 0.2763; 0.3820 0.3358 0.2750", "Zr": "0.7160 0.9390 0.6950; 0.2146 0.5636 0.6903; 0.7244 0.4613 0.6213; 0.2254 0.0452 0.6211; 0.2317 0.5395 0.5365; 0.7314 0.9695 0.5365; 0.7313 0.4695 0.4634; 0.2317 0.0396 0.4634; 0.2253 0.5454 0.3787; 0.7243 0.9615 0.3785; 0.2144 0.0638 0.3096; 0.7157 0.4393 0.3049"}}, "notes_on_the_results": {"doubts": ["The bare film that its change counts from is only metastable, 0.37 J/m² over one that has left the phase, in r²SCAN+rVV10."]}, "run_times": ["a crystal's r²SCAN+rVV10 relaxation in VASP, with steps from PET-MAD, 2 runs (12 atoms): 274 to 1,361 s each on 16 vCPUs (AMD EPYC).", "a search of the faces with the learned potential PET-MAD, 5 runs (36 to 44 atoms): 142 to 364 s each on 16 vCPUs (AMD EPYC, Intel Xeon).", "a film's r²SCAN+rVV10 relaxation in VASP, with steps from PET-MAD, 8 runs (36 to 44 atoms): 322 to 1,279 s each on 16 vCPUs (AMD EPYC, Intel Xeon).", "relaxations with the learned potential PET-MAD, 9 runs (36 to 44 atoms): 21 to 85 s each on 8 vCPUs (AMD EPYC, Intel Xeon).", "a film's single points in VASP, in r²SCAN+rVV10, r²SCAN, PBEsol and the LDA, with Bader's charges by critic2, 2 runs (36 to 44 atoms): 562 to 614 s each on 16 vCPUs (AMD EPYC).", "a film's one-shot HSE06 single point in VASP, after one in r²SCAN+rVV10, 2 runs (36 to 44 atoms): 342 to 409 s each on 16 vCPUs (AMD EPYC, Intel Xeon).", "a film's HSE06 single point in VASP, after one in r²SCAN+rVV10, 2 runs (36 to 44 atoms): 1,712 to 2,266 s each on 32 vCPUs (AMD EPYC).", "a crystal's single points in VASP, in r²SCAN+rVV10, r²SCAN, PBEsol and the LDA, with Bader's charges by critic2 (12 atoms): 230 s on 8 vCPUs (AMD EPYC).", "a crystal's one-shot HSE06 single point in VASP, after one in r²SCAN+rVV10, 3 runs (12 atoms): 86 to 197 s each on 8 vCPUs (AMD EPYC).", "a crystal's HSE06 single point in VASP, after one in r²SCAN+rVV10 (12 atoms): 710 s on 16 vCPUs (Intel Xeon).", "a crystal's single points in VASP, in r²SCAN+rVV10, r²SCAN, PBEsol and the LDA, with Bader's charges by critic2, 2 runs (12 atoms): 179 to 240 s each on 16 vCPUs (AMD EPYC).", "a crystal's HSE06 single point in VASP, after one in r²SCAN+rVV10, 2 runs (12 atoms): 1,148 to 1,197 s each on 32 vCPUs (AMD EPYC).", "a molecule's r²SCAN+rVV10 relaxation in VASP, and its single points in the other functionals (4 atoms): 344 s on 16 vCPUs (Intel Xeon)."]}